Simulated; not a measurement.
{"formula": "LiLuNiSn", "space_group": "F-43m", "property": "spin–orbit splittings at the band edges", "method": {"name": "r²SCAN with spin–orbit coupling", "program": "dft", "known_error": "In our tests on 11 semiconductors with no atom heavier than tellurium, r²SCAN's split-off energies were typically 5% under the measured ones (in Carrier and Wei, arXiv:cond-mat/0403409), while its gaps are usually too narrow, and its spin splittings have had only one test against measurement (Sakano et al., arXiv:1205.3005)."}, "notes": ["The bands, and so the gap, were made self-consistent with spin–orbit coupling, with no atom moved.", "Coordinates of k are in the reciprocal axes of the conventional cell.", "The remaining notes are on the crystal's structure and ground state.", "In an intermetallic compound, boride, carbide or silicide of a transition metal, the gap in r²SCAN can be too wide as well as too narrow."], "values": {"r²SCAN_gap_without_the_coupling_eV": 0.49, "r²SCAN_gap_with_the_coupling_eV": 0.47, "valence_top_at": "near k = (0.24, 0.24, 0)", "conduction_bottom_at": "near k = (0.68, 0, 0)", "valence_spin_splitting_meV": 40, "conduction_spin_splitting_meV": 0}, "structure": {"cell": {"a": 6.42}, "sites": [["Li", "4a", 0, 0, 0], ["Lu", "4c", 0.25, 0.25, 0.25], ["Ni", "4b", 0.5, 0.5, 0.5], ["Sn", "4d", 0.75, 0.75, 0.75]], "relaxed_in": "r²SCAN", "starting_structure": "a calculated one from the Open Quantum Materials Database"}, "ground_state": {"method": "r²SCAN", "program": "dft", "energy_above_hull_meV_per_atom": 0, "magnetic_order": "none"}, "notes_on_the_results": {"notes": ["Without the coupling, neither edge is a threefold level that lies clear of the other bands, so no split-off energy is given.", "Spins at the valence edge: the band's two branches lie 40 meV apart. The edge is a valley away from the k-points at which time reversal makes them meet, so it has no linear coefficient.", "Spins at the conduction edge: the band's two branches lie within 1 meV of each other. The edge is a valley away from the k-points at which time reversal makes them meet, so it has no linear coefficient."]}, "run_times": {"this_property": ["r²SCAN+SOC single point with band energies (4 atoms, 6×6×6 k-mesh, with a search for the band edges over many further k-points): 15 s on 4 vCPUs (Intel Xeon)."]}}